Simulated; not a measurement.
{"formula": "BiSF", "space_group": "P6_3mc", "property": "refractive index and optical absorption", "method": {"name": "r²SCAN with spin–orbit coupling, by independent particles, with the shift that would give HSE06's gap without the coupling, and without excitons, local fields or phonons", "program": "dft", "known_error": "In our tests it missed 15 measured gaps of compounds of Tl, Pb or Bi by 0.4 eV on average, mostly too low, and eight refractive indices were 4% too high."}, "notes": ["Each transition is smeared by 0.1 eV, which limits how well an onset is placed.", "The remaining notes are on the crystal's structure and ground state.", "Without spin–orbit coupling, the gap in r²SCAN of a compound of Pb, Bi or Po can be far wider than the real one, as it is in PbTe and Bi₂Te₃.", "With spin–orbit coupling a gap in r²SCAN is usually too narrow, so it needn't be nearer the real one than the gap without."], "caution": "Some of these results are doubtful; see the notes after them.", "structure": {"cell": {"a": 4.043, "c": 9.226}, "sites": [["Bi", "2b", "1/3", "2/3", 0], ["S", "2b", "1/3", "2/3", 0.3425], ["F", "2a", 0, 0, 0.0847]], "relaxed_in": "r²SCAN", "starting_structure": "a calculated one from the Open Quantum Materials Database"}, "values": {"refractive_index_at_long_wavelengths": 2.72, "electronic_permittivity": 7.42, "refractive_index_at_589_nm": 3.25, "refractive_index_at_589_nm_by_polarisation": {"across c": 3.15, "along c": 3.44}, "birefringence_at_long_wavelengths": 0.069, "birefringence_at_589_nm": 0.293, "abbe_number": null, "onset_of_direct_absorption_at_1_per_μm_eV": 2.04, "onset_above_band_gap_eV": 0.27, "onset_of_direct_absorption_at_10_per_μm_eV": 2.55, "direct_absorption_at_589_nm_per_μm": 1.9, "efficiency_of_an_ideal_solar_cell_0.5_μm_thick_by_direct_absorption_percent": 18.9}, "ground_state": {"method": "r²SCAN", "program": "dft", "energy_above_hull_meV_per_atom": 61, "magnetic_order": "none"}, "notes_on_the_results": {"notes": ["Every transition is moved up by 0.41 eV, which without the coupling would make the least direct gap 2.67 eV, as in HSE06. The coupling narrows r²SCAN's least direct gap by 0.70 eV, to 1.56 eV, which the shift makes 1.97 eV. It narrows r²SCAN's band gap by 0.58 eV, and the same change turns the 2.35 eV in HSE06 into 1.77 eV.", "Some polarisation reaches 1 per μm at 1.99 eV, and at 2.08 eV all of them do, a spread of 0.09 eV. By axis, it is first reached at 2.08 eV across c and 1.99 eV along c.", "Up to 9 eV, the mean ε₂, smoothed by 0.1 eV, has peaks of 9.9 at 3.8 eV, 10 at 5.2 eV and 7.4 at 6.6 eV.", "Light of 589 nm lies above the direct gap, so the index there is the real part of a complex one, which we haven't tested and which can change fast with the wavelength. The mean index rises by 0.2220 from 656 to 486 nm, for an Abbe number of 10.2, which doesn't count, since the crystal absorbs at or near those wavelengths.", "Sunlight (AM1.5G) offers 20.4 mA/cm² above the band gap of 1.77 eV, of which a film 500 nm thick on a mirror, with no reflection at its front, absorbs 14.1 by direct transitions. With only the radiative loss of a perfect absorber with that gap, a film's efficiency would be 18.9%.", "Without the coupling, by the same functional and shift, absorption would reach 1 per μm at 2.69 eV, which is 0.34 eV above its band gap of 2.35 eV; the spread between polarisations would be 0.29 eV; the index at 589 nm would be 2.82; a film's efficiency would be 7.4%."]}, "run_times": {"this_property": ["r²SCAN single point, 2 runs (6 atoms): 7 s (108 k-points) and 10 s (324 k-points) on 4 vCPUs (AMD EPYC).", "HSE06 single point with band energies, 2 runs (6 atoms, 108 k-points): 11 s (bands at 1 k-point) and 14 s (bands at 4 k-points) on 16 vCPUs (AMD EPYC).", "r²SCAN+SOC single point with band energies (6 atoms, 108 k-points, with a search for the band edges over many further k-points): 9 s on 16 vCPUs (AMD EPYC).", "r²SCAN+SOC single point with independent-particle optics (6 atoms, 147 k-points, 31,752-point k-mesh for the optics, 108 bands): 6.8 min on 16 vCPUs (AMD EPYC).", "r²SCAN single point with independent-particle optics (6 atoms, 147 k-points, 31,752-point k-mesh for the optics, 54 bands): 88 s on 16 vCPUs (AMD EPYC).", "r²SCAN single point with independent-particle optics (6 atoms, 147 k-points, 54 bands, k·p interpolation between the k-points): 24 s on 4 vCPUs (AMD EPYC).", "Together these used 2.4 vCPU-hours."]}}